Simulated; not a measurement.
{"formula": "TmTe", "space_group": "Fm-3m", "property": "the optical frequencies, with the atoms that move in each", "method": {"name": "lattice dynamics at Γ, starting from the crystal as relaxed in HSE06", "program": "our DFT code", "run_in": "HSE06", "as_run": ["Our DFT code calculated the vibrations at Γ by perturbation theory in HSE06, for the relaxed crystal, in its magnetic order and averaged over that order's domains. The force constants come from a coarser k-mesh than usual, on which soft polar vibrations come out too soft."], "in_general": "The harmonic frequencies at the zone centre of the primitive cell are calculated in the ground state's own method and magnetic order, for a metal or an insulator. They leave out the longitudinal shift, anharmonicity and the rest of the zone, so they can't show that a crystal is stable. Against 15 or more crystals' measurements, r²SCAN's and HSE06's highest frequency was typically 2 or 3% off, more if soft. Our DFT code gives the force constants, or VASP the forces on displaced atoms, from which our own scripts take them. The scripts impose the crystal's symmetry and the acoustic sum rule, and find the modes.", "caveats": ["Its ground states have the 4f electrons of Tm in the valence, without multiplets, so a moment is a spin moment alone. The real Tm²⁺ ion also has a larger orbital moment."]}, "notes": ["Our DFT code calculated the vibrations at Γ by perturbation theory in HSE06, for the relaxed crystal, in its magnetic order and averaged over that order's domains. The force constants come from a coarser k-mesh than usual, on which soft polar vibrations come out too soft."], "values": {"lowest_optical_vibration_at_Γ_in_cm⁻¹": 101, "highest_vibration_at_Γ_without_the_longitudinal_shift_in_cm⁻¹": 101}, "structure": {"cell": {"a": 6.413}, "sites": [["Tm", "4a", 0, 0, 0], ["Te", "4b", 0.5, 0.5, 0.5]], "relaxed_in": "HSE06", "starting_structure": "a measured one from the Crystallography Open Database"}, "notes_on_the_results": {"notes": ["Optical vibrations at Γ in cm⁻¹: 101 (×3). Its kinetic energy is 57% Te and 43% Tm.", "Each element's frequency in cm⁻¹, if one of its atoms moved in every primitive cell, all in step, with the other atoms held, as a root mean square over sites and directions: Tm 66 and Te 76. The root mean square of all the frequencies at Γ, with the three acoustic ones as zero, is 71 cm⁻¹."]}, "run_times": {"this_calculation": ["Our DFT code, HSE06 DFPT Γ-point phonons with their ground state (8 atoms, 18 k-points, spin-polarised): 11 min on 32 vCPUs (AMD EPYC)."]}}